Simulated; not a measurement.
{"title": "Hydrogen abstraction by a radical, on α-cristobalite SiO₂(101) with 4.9 single silanols per nm²: first SiH₂(NHtBu)₂ binds at O–H and loses NHtBu as tBuNH₂; and in this step the radical H takes a hydrogen from the grafted group's central atom", "sort": "hydrogen abstraction by a radical", "process": "Steps of this sort occur in a plasma's half-cycle of atomic layer deposition. These molecules and this surface are one of many combinations that were calculated for comparison, and need not be a working process.", "equation": "O–SiH₂(NHtBu)* + H → O–SiH(NHtBu)* + H₂", "notation": "A star marks what is bound to the surface. The atoms before a grafted atom count the surface's hydrogens that its ligands have taken, and it may be bonded to more. NHtBu is tert-butylamido.", "surface": "α-cristobalite SiO₂(101) with 4.9 single silanols per nm², carrying the product of O–H* + SiH₂(NHtBu)₂ → O–SiH₂(NHtBu)* + tBuNH₂. Its Si atom is bonded to one O of the face's own", "molecules": ["SiH₂(NHtBu)₂, bis(tert-butylamino)silane (BTBAS)", "H, hydrogen atom", "H₂, hydrogen"], "series": [{"series": "on several surfaces: first SiH₂(NHtBu)₂ binds at X–H and loses NHtBu as tBuNH₂; and in this step the radical H takes a hydrogen from the grafted group's central atom", "what_changes": "the surface", "here": "α-cristobalite SiO₂(101) with 4.9 single silanols per nm²"}, {"series": "on α-cristobalite SiO₂(101) with 4.9 single silanols per nm²: first SiH₂(NHtBu)₂ binds at O–H and loses NHtBu as tBuNH₂; and in this step the radical R takes a hydrogen from the grafted group's central atom", "what_changes": "the radical R", "here": "H"}], "method": {"slab": "The slab was cut from the bulk crystal, with two sheets of tetrahedra. Its lowest layers are held at the bulk's places, and their cut bonds are capped with H. Its top was annealed with the learned potential PET-MAD-S 1.6, and r²SCAN+rVV10 then chose among several forms. The cell has r²SCAN+rVV10's own lattice constants. For this record DFT relaxed all but the 40 held atoms of the slab's 129 (Si₃₃C₄H₂₇NO₆₄), in a periodic cell of 12.86 by 12.86 Å at 99° (1.63 nm²) that is 25 Å high. Any DFT that went into making the slab beforehand, as for its lattice constants, was done in our DFT code, another plane-wave PAW code.", "dft": "Plane-wave PAW DFT in VASP 6.6.1, with a cutoff of 500 eV, the Γ point alone, Gaussian smearing of 0.01 eV and a dipole correction. Each gas is one molecule in a box, at the same cutoff. The PAW datasets are VASP's C_GW_new, H_GW, N_GW_new, O_GW_new and Si, whose projectors are applied in real space on slabs. Structures were converged on r²SCAN+rVV10's own forces, to 0.03 eV/Å unless a doubt says otherwise, by our optimiser, in which a learned potential only chooses the next point. Each energy is then a single point from a fresh start, with its total moment held at a whole number. Where a closed shell on a slab had orbitals that polarise easily, or a narrow gap, a start with opposed moments was tried too, and a triplet if that won, if the gap was narrow or, in r²SCAN+rVV10, if one atom had filled and empty levels close together. A molecule with a small gap was tried at other total moments. Other methods began from r²SCAN+rVV10's moments, and on a slab kept an open shell's total. The lowest state is given, and that search can miss a lower one. The values in HSE06-D3(BJ), rev-vdW-DF2 and RPBE are such single points on r²SCAN+rVV10's structures, and not those methods' own minima or saddles. RPBE has no dispersion term, so can put a state that dispersion binds, as it does a large adsorbed molecule, far too high. Short launches in RPBE start each run, seed its spins, and print the charges of r²SCAN+rVV10's orbitals, which they then hold still. Their energies and forces, of which VASP can warn, aren't used.", "search": "The radical was set down by rule at the 2 most open sites, and the path was sought in DFT from there, with no wider search. Another path, or another reaction altogether, may exist.", "clusters": "A value “on a cluster” is the slab's in HSE06-D3(BJ), plus the named method's less HSE06-D3(BJ)'s on H6NOSi, which is cut from each structure around the reacting atoms, with H on its 2 cut bonds. A gas is its own cluster. Those runs are PySCF's, all-electron and scalar-relativistic (X2C), with density fitting and no counterpoise correction. The functionals are in x2c-TZVPPall with added diffuse functions, and the VV10 and rVV10 terms are evaluated on densities that were converged without them. CCSD(T) is on restricted Hartree–Fock orbitals in x2c-TZVPPall, with a frozen core, and without the empty natural orbitals that MP2 and HSE06 hardly fill. MP2 adds those orbitals and the step to x2c-QZVPPall with diffuse functions, without extrapolating. Whatever the cluster leaves out, such as most of a molecule's binding by dispersion, stays the hybrid's. As a test of the cut, the change from r²SCAN+rVV10 to HSE06-D3(BJ) in the reaction energy differs by 0.02 eV between cluster and slab, or 4% of that value. In six other cases, ωB97M-V's values on a cluster lay a mean 0.07 eV (6%) from its values on the whole slab in our DFT code, mostly binding more, and 0.19 eV (25%) for one adsorption.", "zero_point_terms": "They are harmonic, from the vibrations of 7 atoms at and around the reacting bonds, with all the others held. Each is for r²SCAN+rVV10's own states, and needn't suit a method whose value is between others. DFT's are from central differences of 0.03 Å, which soften the turning of an X–H, so that a free H₂'s or HF's reads up to about 200i cm⁻¹. "}, "known_errors": ["This sort of step hasn't been checked against measurements. Where 17 of our saddles' energies from the gas were set against experiments, mostly for small molecules on silicon and metals, r²SCAN+rVV10 was off by 0.38 eV on average (70% of their mean size), and too low in 16. On the same structures the error was 0.30 eV (55%) in rev-vdW-DF2, 0.28 eV (51%) in RPBE. These checks, and any counts of repeated searches, are from calculations in our DFT code, another code. On our DFT code's structures for 81 cases, VASP's barriers and energies differed from that code's by a mean 0.016 eV in r²SCAN+rVV10 (1.4% of their mean size), by 0.009 eV or less in HSE06-D3(BJ) and RPBE (under 1%), and by 0.031 eV in rev-vdW-DF2 (3%). In the 38 quickest of 64 cases that were repeated whole, r²SCAN+rVV10's values differed by a median 0.013 eV (1%). But three of those searches ended with another path or site, and had values up to fourfold, or 1.5 eV, apart.", "In our DFT code, a finer k-mesh moved barriers and reaction energies by under 0.01 eV on average (under 1%), and by 0.17 eV at most.", "Energies are electronic ones, extrapolated to no smearing, with no zero-point, thermal or entropy terms and no spin–orbit coupling. They hold for this slab and coverage, and the slab's size wasn't varied for this case."], "reacting_bonds": {"site_and_mechanism": "from a SiH₂ bonded to one N and one O", "bonds_to_form": ["H130–H114"], "bonds_to_break": ["Si112–H114"]}, "outcome": "No barrier was found along this path. DFT followed it downhill to the reacted state. It starts 0.04 eV below the reactants apart, with the gas's nearest atom 2.0 Å from one of the surface's. The path's largest rise is from the path's end to the products apart.", "values": [{"quantity": "barrier from the path's start to its end", "definition": "No saddle was found, in r²SCAN+rVV10. The other methods didn't test that.", "eV": {"r²SCAN+rVV10": 0.0}}, {"quantity": "largest rise", "definition": "Each method's own largest rise from one state to a later one, between the reactants and the products, among the states that it calculated. In r²SCAN+rVV10 it's from the path's end to the products apart.", "eV": {"r²SCAN+rVV10": 0.06, "CCSD(T) on a cluster": 0.06, "HSE06-D3(BJ)": 0.08, "rev-vdW-DF2": 0.06, "RPBE": 0.0, "ωB97M-V on a cluster": 0.06}, "agreement": "The slab's 3 methods with dispersion span 0.02 eV.", "zero_point_term_to_add_eV": {"r²SCAN+rVV10": -0.06}}, {"quantity": "reaction energy", "definition": "The energy of the products apart less that of the reactants apart. It's negative where the step releases energy. The surface after was relaxed from this path's end, and may not be in its lowest form.", "eV": {"r²SCAN+rVV10": -0.63, "CCSD(T) on a cluster": -0.49, "HSE06-D3(BJ)": -0.53, "rev-vdW-DF2": -0.78, "RPBE": -0.74, "ωB97M-V on a cluster": -0.46}, "agreement": "The slab's 3 methods with dispersion agree on the sign, and span 0.25 eV, or 40% of r²SCAN+rVV10's value. RPBE, without dispersion, has the same sign as r²SCAN+rVV10.", "zero_point_term_to_add_eV": {"r²SCAN+rVV10": 0.01}}, {"quantity": "reaction energy before anything leaves", "definition": "The energy of the path's end less that of the reactants apart.", "eV": {"r²SCAN+rVV10": -0.69, "CCSD(T) on a cluster": -0.55, "HSE06-D3(BJ)": -0.61, "rev-vdW-DF2": -0.84, "RPBE": -0.69, "ωB97M-V on a cluster": -0.52}, "agreement": "The slab's 3 methods with dispersion agree on the sign, and span 0.23 eV, or 33% of r²SCAN+rVV10's value. RPBE, without dispersion, has the same sign as r²SCAN+rVV10.", "zero_point_term_to_add_eV": {"r²SCAN+rVV10": 0.07}}, {"quantity": "desorption energy of what leaves", "definition": "The energy of the products apart less that of the path's end. It includes the surface's relaxation afterwards, and no barrier to it was searched for.", "eV": {"r²SCAN+rVV10": 0.06, "CCSD(T) on a cluster": 0.06, "HSE06-D3(BJ)": 0.08, "rev-vdW-DF2": 0.06, "RPBE": -0.05, "ωB97M-V on a cluster": 0.06}, "agreement": "The slab's 3 methods with dispersion agree on the sign, and span 0.02 eV. RPBE, without dispersion, has the opposite sign to r²SCAN+rVV10.", "zero_point_term_to_add_eV": {"r²SCAN+rVV10": -0.06}}], "notes": ["A separate search over sites and conformers found no product of this equation alone that lies more than 0.05 eV below this path's.", "HSE06-D3(BJ)'s exact exchange is on VASP's coarser grid (PRECFOCK = Fast). "], "states": {"about": "All of these are r²SCAN+rVV10's, unless a key names another method. An atom's number is its place in the cell, and a bonded neighbour is any atom within about 1.3 times the sum of the covalent radii, which at a saddle can be a mere contact. Energies count from the surface before the step, with any arriving gas far away. Stiff vibrations are the harmonic ones above 1300 cm⁻¹, of the atoms around the reacting bonds alone. An atom's moment is that within its Voronoi cell. A slab's gap and edges are those of the whole thin slab at its k-points, surface states and underside included, so they aren't the material's own. Where a molecule has no bound empty level, its LUMO is a state of its box. The dipole is the whole cell's, and is positive where its positive end is on top. Bader's charges are from VASP's smooth valence density, in basins that critic2 found, and in tests lay up to 0.23 e from those of our DFT code (about 6% of Si's, and 10% of H's). ", "in_order": [{"state": "the surface before the step", "is": "a minimum", "lengths_Å": {"Si112–H114": 1.48}, "stiff_vibrations_per_cm": [1354, 2215, 2222, 3389], "bonded_neighbours_Å": {"Si112": "H113 1.48, H114 1.48, O104 1.63, N119 1.74", "H114": "Si112 1.48"}, "bader_charges_e": {"Si112": 2.9, "H114": -0.65}, "gap_eV": {"r²SCAN+rVV10": 5.27, "HSE06-D3(BJ)": 6.12}, "band_edges_from_the_vacuum_eV": {"r²SCAN+rVV10": {"highest_filled": -6.45, "lowest_empty": -1.18}, "HSE06-D3(BJ)": {"highest_filled": -7.12, "lowest_empty": -1.0}}, "dipole_e_Å": 0.27}, {"state": "the arriving gas", "is": "an atom of H", "bonded_neighbours_Å": {"H130": "none"}, "bader_charges_e": {"H130": 0.0}, "moments_muB": {"molecule": 1.0, "H130": 1.0}}, {"state": "the path's start", "is": "no minimum, but the point from which DFT's free relaxation began, as a rule placed it", "energy_eV": -0.04, "lengths_Å": {"H130–H114": 2.04, "Si112–H114": 1.49}}, {"state": "the path's end", "is": "a minimum", "energy_eV": -0.69, "lengths_Å": {"H130–H114": 0.75, "Si112–H114": 3.1}, "stiff_vibrations_per_cm": [1349, 2096, 3379, 4305], "bonded_neighbours_Å": {"Si112": "H113 1.50, O104 1.64, N119 1.74", "H114": "H130 0.75", "H130": "H114 0.75"}, "bader_charges_e": {"Si112": 2.18, "H114": 0.01, "H130": -0.01}, "moments_muB": {"cell": 1.0, "Si112": 0.61, "H113": 0.12}, "gap_eV": {"r²SCAN+rVV10": 2.31, "HSE06-D3(BJ)": 2.9}, "dipole_e_Å": 0.23}, {"state": "the surface after the step", "is": "a minimum", "stiff_vibrations_per_cm": [1349, 2098, 3382], "bonded_neighbours_Å": {"Si112": "H113 1.50, O104 1.64, N119 1.74"}, "bader_charges_e": {"Si112": 2.18}, "moments_muB": {"cell": 1.0, "Si112": 0.64, "H113": 0.12}, "gap_eV": {"r²SCAN+rVV10": 2.32, "HSE06-D3(BJ)": 2.91}, "band_edges_from_the_vacuum_eV": {"r²SCAN+rVV10": {"highest_filled": -4.89, "lowest_empty": -2.57}, "HSE06-D3(BJ)": {"highest_filled": -5.34, "lowest_empty": -2.43}}, "dipole_e_Å": 0.22}, {"state": "the leaving gas", "is": "a molecule of H₂", "lengths_Å": {"H130–H114": 0.74}, "stiff_vibrations_per_cm": [4389], "bonded_neighbours_Å": {"H114": "H130 0.74", "H130": "H114 0.74"}, "bader_charges_e": {"H114": 0.0, "H130": 0.0}, "homo_lumo_gap_eV": {"r²SCAN+rVV10": 10.86, "HSE06-D3(BJ)": 11.46}}]}, "structures": {"about": "Positions in Å of the reacting groups and the atoms that hold them, with the vacuum along +z. The slab is periodic in its plane, so two bonded atoms may be printed a cell apart. The minima and saddles are r²SCAN+rVV10's.", "the path's start": "O104 4.95 11.65 14.24; Si112 4.15 11.51 15.65; H113 3.31 12.70 15.90; H114 5.15 11.37 16.74; N119 3.13 10.12 15.43; H130 6.44 11.15 18.31", "the path's end": "O104 4.94 11.65 14.25; Si112 4.12 11.54 15.67; H113 3.23 12.73 15.83; H114 6.38 9.52 16.33; N119 3.13 10.12 15.45; H130 7.00 9.23 16.04"}, "run_times": ["search for the lowest product with the learned potential PET-MAD and D3(BJ), 2 runs (130 to 145 atoms): 429 to 955 s each on 16 vCPUs (AMD EPYC, Intel Xeon).", "first guesses at the step's saddles with the learned potential PET-MAD and D3(BJ) (145 atoms): 638 s on 16 vCPUs (AMD EPYC).", "relaxations with a learned potential, and not DFT (129 atoms): 52 s on one shared H100.", "checks of the proposed structures with the learned potential PET-MAD and D3(BJ) (145 atoms): 141 s on 8 vCPUs (AMD EPYC).", "single points of a molecule or a capped cluster in HSE06-D3(BJ), ωB97M-V, r²SCAN+rVV10, in a triple-zeta basis, in PySCF, 5 runs (1 to 9 atoms): 4 to 75 s each on 8 vCPUs (AMD EPYC, Intel Xeon).", "CCSD(T) of a molecule or a capped cluster in a triple-zeta basis, with MP2 in a quadruple-zeta one, in PySCF, 5 runs (1 to 9 atoms): 3 to 71 s each on 8 vCPUs (AMD EPYC, Intel Xeon)."]}